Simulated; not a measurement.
{"formula": "ZnMnIn4Se8", "space_group": "P-4", "property": "band gap and magnetic moments under pressure", "method": {"name": "r²SCAN+rVV10, from cells of slightly less and more volume with the shape and atoms relaxed, at 0 K", "program": "dft", "known_error": "In our tests of r²SCAN on nine mostly stiff crystals without moments, the gap's dE/d ln V was on average 1.0 eV from the measured one and its dE/dP 7 meV per GPa, though a soft crystal's error per GPa can be many times that, and those tests say nothing of a magnet's slopes."}, "notes": ["The remaining notes are on the crystal's structure and ground state.", "Without a U, the gap in r²SCAN+rVV10 of a compound with moments on an open d shell can be several times too narrow.", "r²SCAN+rVV10 can choose the wrong magnetic order, or give one to a crystal that really has none."], "caution": "Some of these results are doubtful; see the notes after them.", "values": {"gap_slope_with_pressure_meV_per_GPa": 8.0, "gap_slope_with_log_volume_eV": -0.29, "least_direct_gap_slope_with_log_volume_eV": -0.29, "log_moment_slope_with_log_volume": 0.04, "hydrostatic_bulk_modulus_GPa": 36.2}, "structure": {"cell": {"a": 5.743, "c": 11.553}, "sites": [["Zn", "1a", 0, 0, 0], ["Mn", "1d", 0.5, 0.5, 0.5], ["In", "1b", 0, 0, 0.5], ["In", "1c", 0.5, 0.5, 0], ["In", "2g", 0, 0.5, 0.2475], ["Se", "4h", 0.2168, 0.2632, 0.8697], ["Se", "4h", 0.2327, 0.7219, 0.6345]], "relaxed_in": "r²SCAN+rVV10", "starting_structure": "a guess, made by putting other elements into a structure that a learned potential had relaxed, and scaling its cell"}, "ground_state": {"method": "r²SCAN+rVV10", "program": "dft", "energy_above_hull_meV_per_atom": 2, "band_gap_eV": 1.44, "magnetic_order": "antiferromagnetic"}, "notes_on_the_results": {"notes": ["With 2% less and more volume (steps of 0.02 in ln V), and the shape and atoms relaxed, in the same magnetic order, the pressure changes by +0.76 and −0.69 GPa, which is a bulk modulus of 36.2 GPa. Each 1% of volume changes a by 0.34% and c by 0.31%.", "The r²SCAN+rVV10 gap changes by +5 meV when squeezed and by −7 meV when stretched, so dE/d ln V is −0.29 eV and dE/dP is 8.0 meV per GPa.", "The gap stays direct, so the least direct gap has nearly the same slope.", "The integral of the spin density's size, which is 0.36 μB per atom, changes by −0.08% when squeezed and by +0.08% when stretched, so d ln m/d ln V is 0.04.", "A slope of under 1 eV in the volume is within the method's error, so even its sign is unsure."]}, "run_times": {"this_property": ["r²SCAN+rVV10 relaxation in a fixed cell, 7 runs (28 atoms, 60 k-points, spin-polarised): from 63 s (1 step) to 2.4 min (5 steps) on 16 vCPUs (AMD EPYC), summing to 12 min.", "r²SCAN+rVV10 single point with band energies, 3 runs (28 atoms, 60 k-points, bands at 31 k-points, spin-polarised): 83 s to 1.9 min each on 16 vCPUs (AMD EPYC), summing to 5.0 min.", "Together these used 4.6 vCPU-hours."]}}